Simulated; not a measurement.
{"formula": "Sc2Rh5P2", "space_group": "P4/mmm", "property": "surface energy and work function", "of": {"face": "(1 0 1)", "terminations": ["half a plane of Rh, with Sc at 0.86 Å, P at 1.35 Å, 2 Rh at 1.77 Å and ScRh at 2.67 Å beneath it as cut", "P, with half a plane of Rh at 0.45 Å and ScRh at 1.32 Å beneath it as cut"]}, "method": {"name": "r²SCAN on a slab", "program": "dft", "known_error": "In our r²SCAN tests, work functions were 0.2 eV too low on average and up to 0.7 (37 faces of 16 crystals), and five elements' mean surface energies within 21% of measurement; compounds' are untested."}, "notes": ["The surface stress is rough: in our test on one face of a metal, it went from 0.8 to 1.9 N/m with the mesh and the thickness.", "The cut isn't flat, but goes round some atoms.", "The cut breaks 21.5 Sc–Rh (2.82 to 2.96 Å), 16.2 Rh–Rh (2.82 to 2.84 Å), 10.8 Sc–P (3.04 Å), 5.4 Rh–P (2.26 Å) and 2.7 P–P (2.26 Å) bonds per nm², for the two new faces together.", "The slab's two sides differ, so its energy and stress are their means, and any pair of numbers is in the order of the terminations.", "The slab is bare and stoichiometric. A learned potential (PET-OMat) chose its cut and starting positions, from which r²SCAN relaxed it, with its middle held. A reconstruction may have been missed, and no other thickness was tried."], "caution": "Some of these results are doubtful; see the notes after them.", "values": {"mean_surface_energy_J_per_m2": 2.12, "work_function_eV": [4.16, 4.74], "mean_tensile_surface_stress_averaged_over_directions_N_per_m": 1.5, "outer_atoms_move_out_from_slab_middle_A": [{"Rh": -0.21}, {"P": 0.13}]}, "structure": {"cell": {"a": 3.992, "c": 8.4}, "sites": [["Sc", "1a", 0, 0, 0], ["Sc", "1b", 0, 0, 0.5], ["Rh", "1c", 0.5, 0.5, 0], ["Rh", "4i", 0, 0.5, 0.2399], ["P", "2h", 0.5, 0.5, 0.3654]], "relaxed_in": "r²SCAN", "starting_structure": "a calculated one from the Alexandria database", "slab": {"atoms": 27, "thickness_A": 10.8, "surface_cell": {"a": 3.99, "b": 9.3, "gamma": 90.0}}}, "ground_state": {"method": "r²SCAN", "program": "dft", "energy_above_hull_meV_per_atom": 17, "magnetic_order": "none"}, "notes_on_the_results": {"notes": ["Relaxing forms new Rh–P bonds of 2.29 Å in place of severed ones.", "It moves P atoms by up to 1.1 Å, so the values are of a face that has rearranged, and may no longer end as it was cut.", "Another cut of this face gives 2.21 J/m², as the mean of its two sides."]}, "run_times": {"this_property": ["The learned potential PET-OMat, first guess at the structure, which DFT may not use (9 atoms): 8 s on 4 vCPUs (Intel Xeon).", "The learned potential PET-OMat, screening and relaxations of candidate slabs, 3 runs (at most 112 atoms): from 35 s (1 face) to 2.8 min (12 faces) on 16 vCPUs, summing to 4.7 min.", "r²SCAN relaxation in a fixed cell, 5 runs (cell with vacuum): from 34 s (36 atoms, 49 k-points, 6 steps) to 1.9 min (27 atoms, 40 k-points, 6 steps) on 16 vCPUs (Intel Xeon), summing to 5.9 min.", "r²SCAN single point, 6 runs: from 13 s (18 atoms, 800 k-points) to 82 s (27 atoms, 84 k-points, cell with vacuum) on 16 vCPUs, summing to 5.3 min.", "r²SCAN single point, 3 runs (9 atoms): from 32 s (1,568 k-points) to 86 s (1,512 k-points) on 4 vCPUs (Intel Xeon), summing to 2.8 min.", "Together these used 4.5 vCPU-hours.", "These runs were for 5 cuts of its faces together."]}}